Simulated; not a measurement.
{"formula": "RbHgScCl6", "space_group": "P-31c", "property": "orbital make-up of the electronic states", "method": {"name": "r²SCAN+rVV10, with Löwdin's projections of the states", "program": "our DFT code", "known_error": "In our tests on 61 crystals, our DFT code and VASP agreed within 0.05 eV on a centre and 1 point on a share nine times in ten, but another choice of orbitals often changes a share by 10 to 60% of itself, and typically moves a centre by 0.1 eV, or by 0.3 for an early metal's d and 0.7 for a metal's p."}, "notes": ["Our DFT code projects the states on free atoms' orbitals, made orthogonal by Löwdin's method, and our own script averages over energy, so counts and shares are approximate.", "A shell's centre is the mean energy of the middle 80% of its filled states, over all its element's atoms, and its marks are the means around their 10% and 90% points. Its count includes its share of the bonds, so a formally empty shell has one too.", "Energies are from the valence-band top, and states are counted down to −17 eV. A shell may have gaps between its marks, so its centre is a mean and needn't be a level. Weight in a distant band can pull a mark far out, and the centre too.", "The shares of the highest filled and the lowest empty state are means over any states that are degenerate with them. Those within 0.3 eV can differ, since a flatter band nearby can outweigh that state.", "The d shell of Sc is wide enough to take in part of the neighbours' states, so its weight in the filled states can be too high.", "These states are calculated without spin–orbit coupling, which would split Hg 5d and Rb 4p.", "The remaining notes are on the crystal's structure and ground state.", "The gap of a halide in r²SCAN+rVV10 is typically 25 to 35% too narrow, by our tests."], "caution": "Some of these results are doubtful; see the notes after them.", "values": {"filled_shells": {"Rb 4p": {"electrons_per_atom": 6.0, "centre_eV": -8.52, "lower_mark_eV": -8.5, "upper_mark_eV": -8.5}, "Hg 5d": {"electrons_per_atom": 10.0, "centre_eV": -4.94, "lower_mark_eV": -5.2, "upper_mark_eV": -3.0}, "Sc 3d": {"electrons_per_atom": 1.5, "centre_eV": null, "lower_mark_eV": null, "upper_mark_eV": -1.3}, "Cl 3p": {"electrons_per_atom": 5.6, "centre_eV": -1.52, "lower_mark_eV": -3.1, "upper_mark_eV": -0.4}}, "shares_within_0.3_eV_of_the_valence_band_top_percent": {"Cl 3p": 87, "Hg 5d": 11, "the rest": 1}, "shares_within_0.3_eV_of_the_conduction_band_bottom_percent": {"Sc 3d": 32, "Cl 3p": 19, "the rest": 48}, "shares_of_the_highest_filled_state_percent": {"Cl 3p": 88, "Hg 5d": 12, "the rest": 1}, "shares_of_the_lowest_empty_state_percent": {"Sc 3d": 28, "Cl 3p": 16, "the rest": 56}}, "structure": {"cell": {"a": 6.748, "c": 13.931}, "sites": [["Rb", "2b", 0, 0, 0], ["Hg", "2c", "1/3", "2/3", 0.25], ["Sc", "2d", "2/3", "1/3", 0.25], ["Cl", "12i", 0.0198, 0.3849, 0.6441]], "relaxed_in": "r²SCAN+rVV10", "starting_structure": "a calculated one from the Alexandria database"}, "ground_state": {"method": "r²SCAN+rVV10", "program": "our DFT code", "energy_above_hull_meV_per_atom": 43, "magnetic_order": "none"}, "notes_on_the_results": {"notes": ["Part of Sc 3d lies far down, among the s bands, which pull its lower mark down to −11.3 eV, and can pull its centre too, which comes out at −2.70 eV, so neither is given as a value.", "The highest energy at which Rb 4p holds most of the states is −8.45 eV, and the next band begins 3.20 eV above that.", "The rest of the states lies in shells that aren't named, such as most elements' outer s, or in no orbital, as between the atoms. At the conduction-band bottom it is so large that the named shells are a poor description. Most metals' empty p shells aren't projected on, so their neighbours' counts and shares take in part of that weight."]}, "run_times": {"this_property": ["Our DFT code, r²SCAN+rVV10 single point with density of states (18 atoms, 75 k-points, 400-point k-mesh for the density of states): 43 s on 16 vCPUs (Intel Xeon)."]}}